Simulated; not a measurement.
{"formula": "K3Sm2AcTe6", "space_group": "C2/m", "property": "relaxed structure and formation energy", "method": {"name": "r²SCAN+rVV10", "program": "our DFT code", "known_error": "On compounds with a large volume per atom in our tests, it missed measured formation enthalpies by 0.06 eV per atom and volumes by 1.7% on average."}, "notes": ["A learned potential took the relaxation's first steps, and DFT finished it. No distortion of lower symmetry was looked for, except any that an order of spins or orbitals brings, so the crystal may be unstable against one.", "The values with spin–orbit coupling rest on a further run, with no atom moved. All the others leave it out. In our tests on six compounds, our DFT code and VASP differed by 0.01 eV per atom on average in the coupling's effect on the formation energy.", "The hull is built from a list of measured and predicted phases of these elements, in the same method. Most of those were relaxed by a learned potential and then loosely by DFT, which in a few left the potential's cell as it was.", "A label such as K1 counts that element's sites, in the structure's order.", "The formation energy is relative to bcc K, rhombohedral Sm, fcc Ac and trigonal Te.", "Our list of phases has no other structure of this formula, so none was compared.", "Sm is calculated as trivalent, with its 4f electrons held in the core, so their moment and levels are left out. Its PAW file is pslibrary's, regenerated with an added f projector that was set by agreement with VASP.", "Holding 4f in the core leaves false steps in formation energy from one lanthanide to the next. The energy above the hull mostly cancels these steps. A frozen 4f shell overstates the lanthanides' contraction. In our r²SCAN tests against measured cells, insulators' volumes were typically 2% too large with Pr or Nd and 1 to 2% too small with Dy to Tm, against 0.5% too large with Y, La or Lu. Sm's empty 4f level may really lie below the conduction band, and narrow the gap.", "Actinium has no stable isotope, so this crystal is radioactive.", "The gap in r²SCAN+rVV10 is typically 20 to 30% too narrow, by our tests.", "With spin–orbit coupling a gap in r²SCAN+rVV10 is usually too narrow, so it needn't be nearer the real one than the gap without.", "Its values with spin–orbit coupling are our DFT code's without it, plus the changes that VASP finds in r²SCAN, since our DFT code can't add it with our PAW files that hold 4f electrons in the core."], "values": {"formation_energy_eV_per_atom": -1.695, "energy_above_hull_meV_per_atom": 7, "band_gap_eV": 1.74, "gap_is_direct": false, "least_direct_gap_eV": 2.18, "density_g_per_cm3": 5.19, "volume_Å3_per_atom": 37.62, "magnetic_order_without_4f_moments": "none", "formation_energy_with_spin_orbit_eV_per_atom": -1.678, "band_gap_with_spin_orbit_eV": 1.45, "least_direct_gap_with_spin_orbit_eV": 2.04, "dimensions_of_bonding": 3, "is_polar": false, "nearest_neighbours_Å": {"Sm–Te": 3.16, "Ac–Te": 3.3, "K–Te": 3.43}, "neighbours": {"K1": "6 Te (2 at 3.43 and 4 at 3.55 Å) [KTe₆ octahedron, angles 81 to 99°]", "K2": "6 Te (2 at 3.46, 2 at 3.52 and 2 at 3.56 Å) [KTe₆ octahedron, angles 81 to 100°]", "Sm": "6 Te (2 at 3.16 and 4 at 3.17 Å) [SmTe₆ octahedron, angles 86 to 92°]", "Ac": "6 Te (2 at 3.30 and 4 at 3.31 Å) [AcTe₆ octahedron, angles 86 to 94°]", "Te1": "2 Sm at 3.17 Å, 1 Ac at 3.30 Å and 3 K (1 at 3.43 and 2 at 3.52 Å)", "Te2": "2 Sm at 3.16 and 3.17 Å, 1 Ac at 3.31 Å and 3 K (1 at 3.46, 1 at 3.55 and 1 at 3.56 Å)"}, "lowest_mixture_of_other_formulas": [{"formula": "KSmTe2", "space_group": "R-3m", "share_of_atoms": 0.667, "formation_energy_eV_per_atom": -1.673, "structure_is_from": "the Materials Project"}, {"formula": "KAcTe2", "space_group": "R-3m", "share_of_atoms": 0.333, "formation_energy_eV_per_atom": -1.76, "structure_is_by_analogy": true}], "energy_above_that_mixture_meV_per_atom": 7}, "structure": {"cell": {"a": 8.018, "b": 13.891, "c": 8.539, "beta": 108.3}, "sites": [["K", "2a", 0, 0, 0], ["K", "4g", 0, 0.3372, 0], ["Sm", "4h", 0, 0.1673, 0.5], ["Ac", "2d", 0, 0.5, 0.5], ["Te", "4i", 0.2253, 0, 0.7185], ["Te", "8j", 0.2472, 0.3263, 0.7197]], "relaxed_in": "r²SCAN+rVV10", "before_relaxation": {"source": "a calculated one from the Alexandria database", "space_group": "C2/m", "cell": {"a": 8.083, "b": 14.004, "c": 8.694, "beta": 108.11}, "sites": [["K", "2a", 0, 0, 0], ["K", "4g", 0, 0.3361, 0], ["Sm", "4h", 0, 0.1671, 0.5], ["Ac", "2d", 0, 0.5, 0.5], ["Te", "4i", 0.2249, 0, 0.7152], ["Te", "8j", 0.2455, 0.3266, 0.7156]]}}, "notes_on_the_results": {"notes": ["Through its 6 Te, Sm shares edges with 3 Sm and 3 Ac. Through its 6 Te, Ac shares edges with 6 Sm. That count leaves out K.", "No moments survive from a start with parallel spins.", "The band gap is indirect, from Γ to the zone-boundary point k = (0, 1, 0). The least direct gap lies at a point near k = (0, 0.87, 0). Here k is in the reciprocal axes of the conventional cell.", "In VASP's r²SCAN, the gap with spin–orbit coupling is 1.48 eV, against 1.77 eV without it. Its band edges weren't searched for again with spin–orbit coupling, so its gap with that may be too wide."]}, "run_times": {"relaxation_and_ground_state": ["The learned potential PET-OMat, first guess at the structure, which DFT may not use (12 atoms): 8 s on 4 vCPUs (AMD EPYC).", "Our DFT code, r²SCAN+rVV10 single point (12 atoms, 3×3×3 k-mesh, spin-polarised): 1.7 min on 4 vCPUs (Intel Xeon).", "Our DFT code, r²SCAN+rVV10 relaxation, 2 runs (12 atoms): 42 s (100 k-points, 2 steps) and 71 s (3×3×3 k-mesh, 6 steps) on 16 vCPUs (Intel Xeon).", "Our DFT code, r²SCAN+rVV10 single point with band energies, 2 runs (12 atoms, 3×3×3 k-mesh): 13 s (bands at 72 k-points) and 32 s (bands at 75 k-points) on 16 vCPUs.", "Our DFT code, r²SCAN+rVV10 single point with band energies (12 atoms, 3×3×3 k-mesh, bands at 10 k-points): 64 s on 4 vCPUs (Intel Xeon)."]}}